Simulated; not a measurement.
{"formula": "TiFeP", "space_group": "Pnma", "property": "dilute substitutional solute", "of": {"solute": "Ta"}, "method": {"name": "r²SCAN supercell, relaxed in a fixed cell and corrected for its strain", "program": "dft", "known_error": "In pure non-magnetic metals, plain r²SCAN missed 22 measured heats of solution by 0.13 eV on average and up to 0.5, 32 changes of volume by 0.6 Å³ and up to 3.8, with transition metals' the worst, and 18 bindings with a vacancy by 0.07 eV and up to 0.2, and all three heats at saturation were 0.3 to 0.7 eV too high; no compound was checked; no magnet was checked in this functional."}, "notes": ["One atom of Ta took the place of one of Ti or Fe or P in an antiferromagnetic supercell of 72 atoms that repeats every 9.4 Å, and the atoms were relaxed in the fixed cell. Each of three unlike sites was calculated.", "The remaining notes are on the crystal's structure and ground state.", "r²SCAN puts the magnetic metals Cr, Fe and Co too low in energy beside many of their compounds, so one that has been made can seem unstable, most of all where that element is among its competing phases.", "r²SCAN can give a metal moments that are too large, or that the real one lacks, and can choose the wrong order."], "structure": {"cell": {"a": 6.115, "b": 3.433, "c": 7.19}, "sites": [["Ti", "4c", 0.0344, 0.25, 0.1691], ["Fe", "4c", 0.1356, 0.25, 0.5634], ["P", "4c", 0.2604, 0.25, 0.8688]], "relaxed_in": "r²SCAN", "starting_structure": "a calculated one from the Materials Project"}, "values": {"replaces": "Ti", "heat_of_solution_from_its_element_eV": -1.18, "chemical_potential_of_the_replaced_atom_for_that_heat_from_its_element_eV": -2.06, "heat_of_solution_at_saturation_eV": 0.11, "change_of_volume_Å3_per_solute_atom": 0.8}, "ground_state": {"method": "r²SCAN", "program": "dft", "energy_above_hull_meV_per_atom": 16, "magnetic_order": "antiferromagnetic"}, "notes_on_the_results": {"notes": ["Its heat of solution on Ti is −1.18 eV, counted from bcc Ta (space group Im-3m), so dissolving it gives off heat. That is for the growth of the host that favours the solute most, with a chemical potential, counted from the element at 0 K, of −2.06 eV for Ti, in equilibrium with solid FeP from the Materials Project. The heat would be 0.63 eV on Fe and 2.90 eV on P, in the growth that favours each. So those differences needn't be site preferences. The Ta prefers the site of Ti to that of Fe by 2.06 eV where the host is grown poorest in Ti, the site of Ti to that of Fe by 0.87 eV where it is poorest in Fe, and the site of Ti to that of Fe by 0.64 eV where it is poorest in P. At saturation the heat on Ti is 0.11 eV, with chemical potentials, counted from the elements at 0 K, of −1.30 eV for Ta and −2.06 eV for Ti, in equilibrium with solid TaFeP from the Materials Project. The higher the heat at saturation, the less dissolves.", "With the Ta on Ti, relaxing moves the nearest atoms: 5 P by 0.02 Å outwards; 6 Fe by 0.01 Å outwards. The Ta stays on the site, and as nearest neighbours has 5 P at 2.53 to 2.59 Å, 6 Fe at 2.76 to 2.96 Å and 2 Ti at 3.01 Å. By the cell's stress and the host's bulk modulus, each atom of Ta would swell the crystal by 0.8 Å³, or 6% of a mean atom's volume. The Ta itself has next to no moment. The cell has a net moment of 0.11 μB.", "On Fe the Ta would change the volume by +10.6 Å³, and has 4 P at 2.41 to 2.46 Å, 2 Fe at 2.61 Å and 4 Ti at 2.78 to 2.83 Å. On P it would change the volume by +10.6 Å³, and has 4 Fe at 2.41 to 2.49 Å and 5 Ti at 2.64 to 2.67 Å.", "No site between the atoms was calculated. Each cell was relaxed again after the Ta had been pushed 0.3 Å off its place, so that no symmetry could hold it. That gained no more than 0.02 eV. A lower form may still have been missed. Zero-point motion and the entropy of vibrations are left out.", "The remaining notes are on the crystal's structure and ground state.", "The crystal lies 16 meV per atom above another structure of this formula, one from the Materials Project in space group P-62m."]}, "run_times": {"this_property": ["Choice of a supercell: 2 s on 16 vCPUs (AMD EPYC).", "r²SCAN single point, 12 runs (spin-polarised): from 30 s (12 atoms, 900 k-points) to 9.7 min (72 atoms, 150 k-points) on 16 vCPUs, summing to 41 min.", "r²SCAN relaxation in a fixed cell, 9 runs (72 atoms, 3×3×3 k-mesh, spin-polarised): from 2.1 min (4 steps) to 4.9 min (6 steps) on 16 vCPUs (AMD EPYC), summing to 31 min.", "Together these used 19 vCPU-hours.", "Its runs, timed or not, include those on the perfect crystal, but not any shared ones behind its elements' energies and its competing phases."]}}